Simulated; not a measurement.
{"formula": "Ca3ZnO4", "space_group": "P4/mmm", "property": "relaxed structure and formation energy", "method": {"name": "r²SCAN", "program": "dft", "known_error": "On oxides and halides in our tests, it missed measured formation enthalpies by 0.07 eV per atom and volumes by 1% on average. Its competing phases and elements may have used any of our builds. Put on one zero, their energies agreed within 0.13 meV per atom in nine of ten, but about one magnetic run in fifty ended in another state."}, "notes": ["A learned potential took the relaxation's first steps, and DFT finished it. No distortion of lower symmetry was looked for, except any that an order of spins or orbitals brings, so the crystal may be unstable against one.", "The hull is built from a list of measured and predicted phases of these elements, in the same method. Most of those were relaxed by a learned potential and then loosely by DFT, which in a few left the potential's cell as it was.", "A label such as Ca1 counts that element's sites, in the structure's order.", "The formation energy is relative to fcc Ca, hcp Zn and O₂ molecules.", "The gap in r²SCAN is typically 20 to 30% too narrow, by our tests."], "values": {"formation_energy_eV_per_atom": -2.739, "energy_above_hull_meV_per_atom": 84, "cohesive_energy_eV_per_atom": 5.13, "band_gap_eV": 3.0, "gap_is_direct": false, "least_direct_gap_eV": 3.3, "density_g_per_cm3": 4.04, "volume_Å3_per_atom": 12.83, "magnetic_order": "none", "dimensions_of_bonding": 3, "is_polar": false, "nearest_neighbours_Å": {"Zn–O": 2.15, "Ca–O": 2.19}, "neighbours": {"Ca1": "6 O (4 at 2.36 and 2 at 2.46 Å) [CaO₆ octahedron]", "Ca2": "6 O (1 at 2.19, 4 at 2.36 and 1 at 2.43 Å) [CaO₆ octahedron, uneven bonds]", "Zn": "6 O (2 at 2.15 and 4 at 2.36 Å) [ZnO₆ octahedron]", "O1": "6 Ca (4 at 2.36 and 2 at 2.43 Å)", "O2": "2 Ca at 2.19 Å and 4 Zn at 2.36 Å", "O3": "1 Zn at 2.15 Å and 5 Ca (4 at 2.36 and 1 at 2.46 Å)"}, "shortest_distances_of_other_pairs_Å": {"Ca–Zn": 3.22, "Ca–Ca": 3.33, "Zn–Zn": 3.33}, "lowest_mixture_of_other_formulas": [{"formula": "CaO", "space_group": "Fm-3m", "share_of_atoms": 0.75, "formation_energy_eV_per_atom": -3.219, "structure_is_from": "the Materials Project"}, {"formula": "ZnO", "space_group": "P6_3mc", "share_of_atoms": 0.25, "formation_energy_eV_per_atom": -1.636, "structure_is_from": "the Materials Project"}], "energy_above_that_mixture_meV_per_atom": 84}, "structure": {"cell": {"a": 3.335, "c": 9.232}, "sites": [["Ca", "1a", 0, 0, 0], ["Ca", "2h", 0.5, 0.5, 0.263], ["Zn", "1b", 0, 0, 0.5], ["O", "1c", 0.5, 0.5, 0], ["O", "1d", 0.5, 0.5, 0.5], ["O", "2g", 0, 0, 0.2666]], "relaxed_in": "r²SCAN", "before_relaxation": {"source": "a calculated one from the Alexandria database", "space_group": "P4/mmm", "cell": {"a": 3.37, "c": 9.337}, "sites": [["Ca", "1a", 0, 0, 0], ["Ca", "2h", 0.5, 0.5, 0.2628], ["Zn", "1b", 0, 0, 0.5], ["O", "1c", 0.5, 0.5, 0], ["O", "1d", 0.5, 0.5, 0.5], ["O", "2g", 0, 0, 0.2652]]}}, "notes_on_the_results": {"notes": ["Through its 6 O, Ca1 shares edges with 12 Ca, and corners with 4 Ca (Ca–O–Ca 180°) and 2 Zn. Through its 6 O, Ca2 shares edges with 8 Ca and 4 Zn, and corners with 6 Ca (Ca–O–Ca 178 to 180°). Through its 6 O, Zn shares edges with 8 Ca and 4 Zn, and corners with 2 Ca and 4 Zn (Zn–O–Zn 180°).", "Another structure of this formula, one built by analogy with a form of Ca₃CdO₄, in space group Cmmm, lies 3 meV per atom above the crystal, which counts as a tie, and has nearly the same volume.", "No moments survive from a start with parallel spins.", "The band gap is indirect, from a point near k = (0.22, 0.21, 0.5) to Γ. The least direct gap lies at Γ. Here k is in the reciprocal axes of the conventional cell."]}, "run_times": {"relaxation_and_ground_state": ["The learned potential PET-MAD, first guess at the structure, which DFT may not use (8 atoms): 11 s on 4 vCPUs (Intel Xeon).", "r²SCAN single point, 2 runs (8 atoms): 6 s (100 k-points, spin-polarised) and 12 s (384 k-points) on 4 vCPUs (Intel Xeon).", "r²SCAN relaxation (8 atoms, 100 k-points, 4 steps): 6 s on 4 vCPUs (Intel Xeon 6975P-C).", "r²SCAN single point with band energies, 3 runs (8 atoms, 100 k-points): from 4 s (bands at 10 k-points) to 11 s (bands at 78 k-points) on 4 vCPUs (Intel Xeon), summing to 20 s.", "Together these used 3.7 vCPU-minutes."]}}